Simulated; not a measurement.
{"material": "amorphous Be₀.₇Hf₀.₃O₁.₃ on 4H-SiC", "family": "amorphous insulators on GaN and silicon carbide", "design": {"channel": "4H-SiC", "host": "Be", "guest": "Hf", "share": 0.3, "nitrogen": 0}, "what": "one periodic stack of amorphous Be₀.₇Hf₀.₃O₁.₃ and 4H-SiC(0001), with two interfaces", "formula": "Be35Hf15C120H24O77Si120", "method": "Quenched from the melt with the learned potential PET-MAD, and partly relaxed in r²SCAN with the channel's inner planes held. The barriers use this stack's line-up, HSE06 edges for the channel, and dielectric-dependent PBE0 edges for the vibrating glass. The channel is two mirrored halves, whose backs are capped with hydrogen and face each other across a gap.", "check_against_measurements": {"summary": "Barriers for holes were compared with 18 photoemission values from three groups, mostly of simple oxides on GaN. A change of insulator within one group's values was 0.63 eV off, against 1.03 eV for predicting no change, but among the metal oxides alone it was hardly better than predicting no change. Barriers for electrons failed the same check (1.6 eV off, no better than no change), and oxynitrides, the interface's own dipole and the other properties are unchecked.", "properties": {"barrier for holes": {"bar": "missed, with an error in a change of 0.63 eV, where 0.5 was allowed and predicting no change gives 1.03", "least_change_taken_as_resolved": "0.65 eV"}}, "failed": {"barrier for electrons": "an error in a change of 1.63 eV, against a bar of 0.50 and 1.60 for predicting no change"}}, "known_limit": "Against 12 measured cases on GaN and SiC, ten of this method's conduction edges were within about 0.8 eV, as often high as low. MgO's was about 3 eV too low, and that of an oxide of Al and Ti 1.5 eV too high. So a change in the barrier for electrons between insulators was no better than predicting none.", "caveats": ["By our own rule, a cell is partly crystallised if its cations' strongest Bragg peak is over half a perfect crystal's. Glassy ones have 0.15 to 0.4 of it, and some lie between.", "The hybrid's gaps of these glasses can miss those of real films by about 2 eV either way. Silica's is 9.9 eV against a measured 8.9 (Afanas'ev and Stesmans, 2000), and MgO's barriers on GaN are 2.3 eV for holes and 0.1 for electrons, against a measured 1.2 and 2.8 (Supardan and colleagues, 2019)."], "quench_ps": 14.1, "partly_crystallised": false, "strongest_bragg_peak_of_the_cations": 0.151, "barriers_ev": {"electrons": 1.02, "holes": 2.954}, "r2scan_gap_at_one_k_point_ev": 2.879, "largest_force_left_ev_angstrom": 0.13, "structure_from_learned_potential": {"lattice_angstrom": [[9.228, 5.328, 0.0], [-9.228, 5.328, 0.0], [0.0, 0.0, 43.783]], "sites_fractional": [["Si", 0.0013, 0.5048, 0.6273], ["Si", 0.1675, 0.8374, 0.6267], ["Si", 0.9989, 0.001, 0.6231], ["Si", 0.1643, 0.3332, 0.6266], ["Si", 0.3308, 0.6723, 0.6263], ["Si", 0.3303, 0.1674, 0.6266], ["Si", 0.502, 0.5001, 0.6276], ["Si", 0.6579, 0.827, 0.6271], ["Si", 0.5059, 0.0014, 0.6282], ["Si", 0.6645, 0.3316, 0.6255], ["Si", 0.8319, 0.6693, 0.6268], ["Si", 0.8353, 0.1659, 0.6245], ["C", 0.165, 0.6694, 0.6114], ["C", 0.3372, 0.0028, 0.6134], ["C", 0.167, 0.1682, 0.6105], ["C", 0.3343, 0.5028, 0.614], ["C", 0.4987, 0.8348, 0.6116], ["C", 0.4977, 0.333, 0.6122], ["C", 0.6649, 0.6659, 0.6118], ["C", 0.8279, 0.9954, 0.6114], ["C", 0.6678, 0.1665, 0.6116], ["C", 0.8324, 0.5012, 0.6129], ["C", 0.0001, 0.8337, 0.6116], ["C", 0.9996, 0.3367, 0.6117], ["Si", 0.1663, 0.6671, 0.5686], ["Si", 0.3344, 0.0004, 0.5692], ["Si", 0.1672, 0.1673, 0.5681], ["Si", 0.3337, 0.5006, 0.5694], ["Si", 0.4998, 0.8338, 0.5686], ["Si", 0.4992, 0.3333, 0.5687], ["Si", 0.6661, 0.6664, 0.5687], ["Si", 0.8316, 0.9985, 0.5683], ["Si", 0.6666, 0.1662, 0.5685], ["Si", 0.8334, 0.5004, 0.569], ["Si", 0.0001, 0.833, 0.5684], ["Si", 0.0001, 0.3345, 0.5686], ["C", 0.1667, 0.5, 0.5542], ["C", 0.3333, 0.8333, 0.5542], ["C", 0.1667, 1.0, 0.5542], ["C", 0.3333, 0.3333, 0.5542], ["C", 0.5, 0.6667, 0.5542], ["C", 0.5, 0.1667, 0.5542], ["C", 0.6667, 0.5, 0.5542], ["C", 0.8333, 0.8333, 0.5542], ["C", 0.6667, 1.0, 0.5542], ["C", 0.8333, 0.3333, 0.5542], ["C", 0.0, 0.6667, 0.5542], ["C", 0.0, 0.1667, 0.5542], ["Si", 0.1667, 0.5, 0.5109], ["Si", 0.3333, 0.8333, 0.5109], ["Si", 0.1667, 1.0, 0.5109], ["Si", 0.3333, 0.3333, 0.5109], ["Si", 0.5, 0.6667, 0.5109], ["Si", 0.5, 0.1667, 0.5109], ["Si", 0.6667, 0.5, 0.5109], ["Si", 0.8333, 0.8333, 0.5109], ["Si", 0.6667, 1.0, 0.5109], ["Si", 0.8333, 0.3333, 0.5109], ["Si", 0.0, 0.6667, 0.5109], ["Si", 0.0, 0.1667, 0.5109], ["C", 0.1667, 0.6667, 0.4965], ["C", 0.3333, 0.0, 0.4965], ["C", 0.1667, 0.1667, 0.4965], ["C", 0.3333, 0.5, 0.4965], ["C", 0.5, 0.8333, 0.4965], ["C", 0.5, 0.3333, 0.4965], ["C", 0.6667, 0.6667, 0.4965], ["C", 0.8333, 0.0, 0.4965], ["C", 0.6667, 0.1667, 0.4965], ["C", 0.8333, 0.5, 0.4965], ["C", 0.0, 0.8333, 0.4965], ["C", 0.0, 0.3333, 0.4965], ["Si", 0.1667, 0.6667, 0.4534], ["Si", 0.3333, 0.0, 0.4534], ["Si", 0.1667, 0.1667, 0.4534], ["Si", 0.3333, 0.5, 0.4534], ["Si", 0.5, 0.8333, 0.4534], ["Si", 0.5, 0.3333, 0.4534], ["Si", 0.6667, 0.6667, 0.4534], ["Si", 0.8333, 0.0, 0.4534], ["Si", 0.6667, 0.1667, 0.4534], ["Si", 0.8333, 0.5, 0.4534], ["Si", 0.0, 0.8333, 0.4534], ["Si", 0.0, 0.3333, 0.4534], ["C", 1.0, 0.5, 0.4391], ["C", 0.1667, 0.8333, 0.4391], ["C", 0.0, 0.0, 0.4391], ["C", 0.1667, 0.3333, 0.4391], ["C", 0.3333, 0.6667, 0.4391], ["C", 0.3333, 0.1667, 0.4391], ["C", 0.5, 0.5, 0.4391], ["C", 0.6667, 0.8333, 0.4391], ["C", 0.5, 1.0, 0.4391], ["C", 0.6667, 0.3333, 0.4391], ["C", 0.8333, 0.6667, 0.4391], ["C", 0.8333, 0.1667, 0.4391], ["Si", 1.0, 0.5, 0.3959], ["Si", 0.1667, 0.8333, 0.3959], ["Si", 0.0, 0.0, 0.3959], ["Si", 0.1667, 0.3333, 0.3959], ["Si", 0.3333, 0.6667, 0.3959], ["Si", 0.3333, 0.1667, 0.3959], ["Si", 0.5, 0.5, 0.3959], ["Si", 0.6667, 0.8333, 0.3959], ["Si", 0.5, 1.0, 0.3959], ["Si", 0.6667, 0.3333, 0.3959], ["Si", 0.8333, 0.6667, 0.3959], ["Si", 0.8333, 0.1667, 0.3959], ["C", 0.1667, 0.6667, 0.3815], ["C", 0.3333, 0.0, 0.3815], ["C", 0.1667, 0.1667, 0.3815], ["C", 0.3333, 0.5, 0.3815], ["C", 0.5, 0.8333, 0.3815], ["C", 0.5, 0.3333, 0.3815], ["C", 0.6667, 0.6667, 0.3815], ["C", 0.8333, 0.0, 0.3815], ["C", 0.6667, 0.1667, 0.3815], ["C", 0.8333, 0.5, 0.3815], ["C", 0.0, 0.8333, 0.3815], ["C", 0.0, 0.3333, 0.3815], ["H", 0.1667, 0.6667, 0.357], ["H", 0.3333, 0.0, 0.357], ["H", 0.1667, 0.1667, 0.357], ["H", 0.3333, 0.5, 0.357], ["H", 0.5, 0.8333, 0.357], ["H", 0.5, 0.3333, 0.357], ["H", 0.6667, 0.6667, 0.357], ["H", 0.8333, 0.0, 0.357], ["H", 0.6667, 0.1667, 0.357], ["H", 0.8333, 0.5, 0.357], ["H", 0.0, 0.8333, 0.357], ["H", 0.0, 0.3333, 0.357], ["Si", 0.9994, 0.5002, 0.9979], ["Si", 0.169, 0.8396, 0.9993], ["Si", 0.0012, 0.9993, 0.0022], ["Si", 0.1634, 0.3299, 0.9984], ["Si", 0.3349, 0.6643, 0.9985], ["Si", 0.3371, 0.1709, 0.9991], ["Si", 0.5019, 0.5023, 0.0007], ["Si", 0.6683, 0.8337, 0.9988], ["Si", 0.4975, 0.999, 0.0011], ["Si", 0.6683, 0.3349, 0.0007], ["Si", 0.8351, 0.6679, 0.0003], ["Si", 0.8359, 0.1662, 0.002], ["C", 0.1683, 0.6692, 0.0121], ["C", 0.3347, 0.003, 0.0147], ["C", 0.1688, 0.1681, 0.0141], ["C", 0.3308, 0.4964, 0.0138], ["C", 0.5012, 0.8332, 0.0136], ["C", 0.5015, 0.3355, 0.0145], ["C", 0.6682, 0.6692, 0.0144], ["C", 0.8333, 0.9985, 0.0151], ["C", 0.6672, 0.1657, 0.0141], ["C", 0.8353, 0.5011, 0.0145], ["C", 0.0016, 0.8332, 0.0149], ["C", 0.0011, 0.3347, 0.014], ["Si", 0.1668, 0.6672, 0.0564], ["Si", 0.3333, 0.0004, 0.0576], ["Si", 0.1676, 0.1676, 0.0573], ["Si", 0.3322, 0.4988, 0.0571], ["Si", 0.5001, 0.833, 0.0571], ["Si", 0.4999, 0.3337, 0.0575], ["Si", 0.6668, 0.6674, 0.0574], ["Si", 0.8328, 0.9992, 0.0579], ["Si", 0.6667, 0.1666, 0.0576], ["Si", 0.8339, 0.5003, 0.0574], ["Si", 0.0004, 0.8329, 0.0578], ["Si", 0.0007, 0.3341, 0.0573], ["C", 0.1667, 0.5, 0.0718], ["C", 0.3333, 0.8333, 0.0718], ["C", 0.1667, 1.0, 0.0718], ["C", 0.3333, 0.3333, 0.0718], ["C", 0.5, 0.6667, 0.0718], ["C", 0.5, 0.1667, 0.0718], ["C", 0.6667, 0.5, 0.0718], ["C", 0.8333, 0.8333, 0.0718], ["C", 0.6667, 1.0, 0.0718], ["C", 0.8333, 0.3333, 0.0718], ["C", 0.0, 0.6667, 0.0718], ["C", 0.0, 0.1667, 0.0718], ["Si", 0.1667, 0.5, 0.115], ["Si", 0.3333, 0.8333, 0.115], ["Si", 0.1667, 1.0, 0.115], ["Si", 0.3333, 0.3333, 0.115], ["Si", 0.5, 0.6667, 0.115], ["Si", 0.5, 0.1667, 0.115], ["Si", 0.6667, 0.5, 0.115], ["Si", 0.8333, 0.8333, 0.115], ["Si", 0.6667, 1.0, 0.115], ["Si", 0.8333, 0.3333, 0.115], ["Si", 0.0, 0.6667, 0.115], ["Si", 0.0, 0.1667, 0.115], ["C", 0.1667, 0.6667, 0.1294], ["C", 0.3333, 0.0, 0.1294], ["C", 0.1667, 0.1667, 0.1294], ["C", 0.3333, 0.5, 0.1294], ["C", 0.5, 0.8333, 0.1294], ["C", 0.5, 0.3333, 0.1294], ["C", 0.6667, 0.6667, 0.1294], ["C", 0.8333, 0.0, 0.1294], ["C", 0.6667, 0.1667, 0.1294], ["C", 0.8333, 0.5, 0.1294], ["C", 0.0, 0.8333, 0.1294], ["C", 0.0, 0.3333, 0.1294], ["Si", 0.1667, 0.6667, 0.1725], ["Si", 0.3333, 0.0, 0.1725], ["Si", 0.1667, 0.1667, 0.1725], ["Si", 0.3333, 0.5, 0.1725], ["Si", 0.5, 0.8333, 0.1725], ["Si", 0.5, 0.3333, 0.1725], ["Si", 0.6667, 0.6667, 0.1725], ["Si", 0.8333, 0.0, 0.1725], ["Si", 0.6667, 0.1667, 0.1725], ["Si", 0.8333, 0.5, 0.1725], ["Si", 0.0, 0.8333, 0.1725], ["Si", 0.0, 0.3333, 0.1725], ["C", 1.0, 0.5, 0.1868], ["C", 0.1667, 0.8333, 0.1868], ["C", 0.0, 0.0, 0.1868], ["C", 0.1667, 0.3333, 0.1868], ["C", 0.3333, 0.6667, 0.1868], ["C", 0.3333, 0.1667, 0.1868], ["C", 0.5, 0.5, 0.1868], ["C", 0.6667, 0.8333, 0.1868], ["C", 0.5, 1.0, 0.1868], ["C", 0.6667, 0.3333, 0.1868], ["C", 0.8333, 0.6667, 0.1868], ["C", 0.8333, 0.1667, 0.1868], ["Si", 1.0, 0.5, 0.23], ["Si", 0.1667, 0.8333, 0.23], ["Si", 0.0, 0.0, 0.23], ["Si", 0.1667, 0.3333, 0.23], ["Si", 0.3333, 0.6667, 0.23], ["Si", 0.3333, 0.1667, 0.23], ["Si", 0.5, 0.5, 0.23], ["Si", 0.6667, 0.8333, 0.23], ["Si", 0.5, 1.0, 0.23], ["Si", 0.6667, 0.3333, 0.23], ["Si", 0.8333, 0.6667, 0.23], ["Si", 0.8333, 0.1667, 0.23], ["C", 0.1667, 0.6667, 0.2444], ["C", 0.3333, 0.0, 0.2444], ["C", 0.1667, 0.1667, 0.2444], ["C", 0.3333, 0.5, 0.2444], ["C", 0.5, 0.8333, 0.2444], ["C", 0.5, 0.3333, 0.2444], ["C", 0.6667, 0.6667, 0.2444], ["C", 0.8333, 0.0, 0.2444], ["C", 0.6667, 0.1667, 0.2444], ["C", 0.8333, 0.5, 0.2444], ["C", 0.0, 0.8333, 0.2444], ["C", 0.0, 0.3333, 0.2444], ["H", 0.1667, 0.6667, 0.2689], ["H", 0.3333, 0.0, 0.2689], ["H", 0.1667, 0.1667, 0.2689], ["H", 0.3333, 0.5, 0.2689], ["H", 0.5, 0.8333, 0.2689], ["H", 0.5, 0.3333, 0.2689], ["H", 0.6667, 0.6667, 0.2689], ["H", 0.8333, 0.0, 0.2689], ["H", 0.6667, 0.1667, 0.2689], ["H", 0.8333, 0.5, 0.2689], ["H", 0.0, 0.8333, 0.2689], ["H", 0.0, 0.3333, 0.2689], ["O", 0.034, 0.9042, 0.913], ["O", 0.475, 0.0227, 0.8635], ["O", 0.3459, 0.1653, 0.9619], ["Hf", 0.7343, 0.1331, 0.7728], ["O", 0.1729, 0.6276, 0.8467], ["O", 0.3624, 0.5101, 0.9139], ["Be", 0.0622, 0.0572, 0.901], ["Hf", 0.68, 0.1782, 0.8609], ["O", 0.5342, 0.9979, 0.6661], ["Be", 0.4557, 0.5952, 0.8311], ["Be", 0.9849, 0.8203, 0.7836], ["O", 0.6808, 0.0627, 0.7267], ["Be", 0.9597, 0.4808, 0.9282], ["O", 0.7734, 0.3415, 0.765], ["O", 0.2987, 0.1336, 0.7223], ["O", 0.0143, 0.8236, 0.7146], ["Be", 0.9917, 0.1409, 0.9509], ["O", 0.7454, 0.3929, 0.8552], ["O", 0.9492, 0.2023, 0.7607], ["O", 0.0002, 0.001, 0.9646], ["Be", 0.3761, 0.2165, 0.9209], ["O", 0.0421, 0.4528, 0.9005], ["O", 0.3377, 0.0861, 0.7821], ["Be", 0.0852, 0.2313, 0.7786], ["O", 0.0222, 0.5358, 0.6645], ["O", 0.6194, 0.304, 0.7178], ["O", 0.849, 0.5073, 0.9107], ["O", 0.0571, 0.0437, 0.8633], ["O", 0.8014, 0.0859, 0.8582], ["Be", 0.9825, 0.4952, 0.7014], ["O", 0.1752, 0.8771, 0.962], ["Hf", 0.7251, 0.4081, 0.8041], ["O", 0.2352, 0.1976, 0.9031], ["O", 0.5108, 0.3729, 0.9096], ["O", 0.9488, 0.4836, 0.816], ["Be", 0.7425, 0.4314, 0.7388], ["Hf", 0.1552, 0.3485, 0.9089], ["Hf", 0.7136, 0.1981, 0.6915], ["O", 0.8789, 0.5545, 0.7183], ["O", 0.8169, 0.6792, 0.6637], ["O", 0.6205, 0.7933, 0.6646], ["Be", 0.3405, 0.0189, 0.9485], ["O", 0.1883, 0.3363, 0.8642], ["Be", 0.7508, 0.6794, 0.7447], ["Be", 0.471, 0.4848, 0.8942], ["O", 0.4323, 0.4331, 0.7299], ["O", 0.6702, 0.8449, 0.9608], ["O", 0.2381, 0.2572, 0.7707], ["Be", 0.2839, 0.679, 0.7297], ["O", 0.2972, 0.1551, 0.8406], ["Be", 0.0067, 0.1705, 0.6743], ["O", 0.1433, 0.3119, 0.6627], ["Be", 0.3723, 0.1944, 0.8096], ["O", 0.6688, 0.338, 0.9638], ["Be", 0.3502, 0.0291, 0.8821], ["Be", 0.6018, 0.8165, 0.8069], ["O", 0.7384, 0.9675, 0.7998], ["Be", 0.1882, 0.3551, 0.8297], ["Hf", 0.1272, 0.0128, 0.6948], ["Be", 0.0316, 0.6972, 0.7309], ["Hf", 0.4637, 0.3256, 0.6977], ["O", 0.3213, 0.1679, 0.6648], ["Be", 0.4792, 0.8204, 0.68], ["O", 0.5718, 0.662, 0.796], ["Be", 0.0425, 0.8926, 0.9472], ["O", 0.6527, 0.3128, 0.6626], ["Hf", 0.7333, 0.6469, 0.8637], ["O", 0.436, 0.7983, 0.7163], ["Be", 0.2867, 0.1517, 0.7569], ["Be", 0.6595, 0.6712, 0.6789], ["Be", 0.9741, 0.2251, 0.7255], ["Hf", 0.1352, 0.6288, 0.7932], ["Be", 0.677, 0.7891, 0.9275], ["O", 0.8424, 0.1501, 0.964], ["O", 0.0545, 0.2243, 0.8137], ["O", 0.0018, 0.0169, 0.6601], ["Hf", 0.9641, 0.5233, 0.8649], ["O", 0.348, 0.6503, 0.9622], ["O", 0.5127, 0.9705, 0.7687], ["O", 0.8375, 0.6733, 0.9632], ["O", 0.6713, 0.1922, 0.8133], ["Hf", 0.3436, 0.8214, 0.8456], ["O", 0.7664, 0.6093, 0.8202], ["Be", 0.4055, 0.5614, 0.947], ["O", 0.2085, 0.9063, 0.8662], ["O", 0.2898, 0.8397, 0.8046], ["Hf", 0.6894, 0.4963, 0.9358], ["O", 0.5224, 0.5011, 0.6658], ["O", 0.6793, 0.5261, 0.764], ["O", 0.0487, 0.7233, 0.769], ["O", 0.0313, 0.1359, 0.7086], ["O", 0.1378, 0.3029, 0.9606], ["O", 0.3765, 0.0669, 0.9149], ["O", 0.1425, 0.6527, 0.7125], ["O", 0.7182, 0.6829, 0.712], ["Hf", 0.6664, 0.0485, 0.9365], ["Hf", 0.4342, 0.4553, 0.7749], ["Be", 0.154, 0.9975, 0.8406], ["O", 0.996, 0.4925, 0.9613], ["Be", 0.8604, 0.6849, 0.6992], ["O", 0.8383, 0.788, 0.7707], ["O", 0.8461, 0.1598, 0.6622], ["O", 0.5025, 0.3465, 0.8023], ["O", 0.7738, 0.8424, 0.8557], ["O", 0.5091, 0.5144, 0.9632], ["Be", 0.2188, 0.2018, 0.8659], ["Be", 0.7373, 0.9401, 0.8757], ["Be", 0.383, 0.9725, 0.7825], ["O", 0.0398, 0.9291, 0.8118], ["O", 0.6594, 0.9008, 0.9065], ["O", 0.4908, 0.7688, 0.8347], ["O", 0.9824, 0.1384, 0.9156], ["O", 0.3162, 0.4785, 0.8129], ["O", 0.7026, 0.1897, 0.9061], ["O", 0.6819, 0.6636, 0.9104], ["Be", 0.063, 0.8412, 0.8848], ["O", 0.9166, 0.3251, 0.7098], ["O", 0.1659, 0.8389, 0.6644], ["Hf", 0.9173, 0.0195, 0.8269], ["O", 0.3258, 0.7034, 0.6633], ["Be", 0.7224, 0.6629, 0.7912], ["Be", 0.1721, 0.6937, 0.6764], ["Be", 0.5302, 0.9289, 0.7356], ["O", 0.5157, 0.5437, 0.8599], ["O", 0.9507, 0.6995, 0.869], ["O", 0.2466, 0.6024, 0.7616], ["O", 0.4876, 0.0015, 0.9626]]}, "structure_after_r2scan": {"lattice_angstrom": [[9.228, 5.328, 0.0], [-9.228, 5.328, 0.0], [0.0, 0.0, 43.783]], "sites_fractional": [["Si", 0.0007, 0.5038, 0.627], ["Si", 0.1665, 0.8363, 0.6264], ["Si", 0.998, 0.0002, 0.623], ["Si", 0.1633, 0.3318, 0.6265], ["Si", 0.33, 0.6707, 0.626], ["Si", 0.3296, 0.1663, 0.6262], ["Si", 0.501, 0.4989, 0.6274], ["Si", 0.6573, 0.8259, 0.6269], ["Si", 0.5049, 0.9999, 0.6278], ["Si", 0.6637, 0.3303, 0.6254], ["Si", 0.8311, 0.6683, 0.6266], ["Si", 0.8349, 0.1653, 0.6244], ["C", 0.1644, 0.6684, 0.6113], ["C", 0.3364, 0.0018, 0.6133], ["C", 0.1663, 0.1672, 0.6104], ["C", 0.3333, 0.5016, 0.614], ["C", 0.498, 0.8335, 0.6115], ["C", 0.4973, 0.3322, 0.6121], ["C", 0.6643, 0.6649, 0.6117], ["C", 0.8274, 0.9947, 0.6114], ["C", 0.6673, 0.1656, 0.6116], ["C", 0.8316, 0.5003, 0.613], ["C", 0.9992, 0.8329, 0.6116], ["C", 0.9991, 0.336, 0.6116], ["Si", 0.1661, 0.6669, 0.5685], ["Si", 0.3343, 0.0002, 0.5692], ["Si", 0.1671, 0.1671, 0.5681], ["Si", 0.3335, 0.5003, 0.5694], ["Si", 0.4998, 0.8336, 0.5686], ["Si", 0.4992, 0.3332, 0.5687], ["Si", 0.666, 0.6663, 0.5687], ["Si", 0.8313, 0.9983, 0.5683], ["Si", 0.6665, 0.166, 0.5685], ["Si", 0.8332, 0.5001, 0.569], ["Si", 0.9999, 0.8327, 0.5684], ["Si", 0.9999, 0.3343, 0.5686], ["C", 0.1667, 0.5, 0.5542], ["C", 0.3333, 0.8333, 0.5542], ["C", 0.1667, 1.0, 0.5542], ["C", 0.3333, 0.3333, 0.5542], ["C", 0.5, 0.6667, 0.5542], ["C", 0.5, 0.1667, 0.5542], ["C", 0.6667, 0.5, 0.5542], ["C", 0.8333, 0.8333, 0.5542], ["C", 0.6667, 1.0, 0.5542], ["C", 0.8333, 0.3333, 0.5542], ["C", 0.0, 0.6667, 0.5542], ["C", 0.0, 0.1667, 0.5542], ["Si", 0.1667, 0.5, 0.5109], ["Si", 0.3333, 0.8333, 0.5109], ["Si", 0.1667, 1.0, 0.5109], ["Si", 0.3333, 0.3333, 0.5109], ["Si", 0.5, 0.6667, 0.5109], ["Si", 0.5, 0.1667, 0.5109], ["Si", 0.6667, 0.5, 0.5109], ["Si", 0.8333, 0.8333, 0.5109], ["Si", 0.6667, 1.0, 0.5109], ["Si", 0.8333, 0.3333, 0.5109], ["Si", 0.0, 0.6667, 0.5109], ["Si", 0.0, 0.1667, 0.5109], ["C", 0.1667, 0.6667, 0.4965], ["C", 0.3333, 0.0, 0.4965], ["C", 0.1667, 0.1667, 0.4965], ["C", 0.3333, 0.5, 0.4965], ["C", 0.5, 0.8333, 0.4965], ["C", 0.5, 0.3333, 0.4965], ["C", 0.6667, 0.6667, 0.4965], ["C", 0.8333, 0.0, 0.4965], ["C", 0.6667, 0.1667, 0.4965], ["C", 0.8333, 0.5, 0.4965], ["C", 0.0, 0.8333, 0.4965], ["C", 0.0, 0.3333, 0.4965], ["Si", 0.1667, 0.6667, 0.4534], ["Si", 0.3333, 0.0, 0.4534], ["Si", 0.1667, 0.1667, 0.4534], ["Si", 0.3333, 0.5, 0.4534], ["Si", 0.5, 0.8333, 0.4534], ["Si", 0.5, 0.3333, 0.4534], ["Si", 0.6667, 0.6667, 0.4534], ["Si", 0.8333, 0.0, 0.4534], ["Si", 0.6667, 0.1667, 0.4534], ["Si", 0.8333, 0.5, 0.4534], ["Si", 0.0, 0.8333, 0.4534], ["Si", 0.0, 0.3333, 0.4534], ["C", 1.0, 0.5, 0.4391], ["C", 0.1667, 0.8333, 0.4391], ["C", 0.0, 0.0, 0.4391], ["C", 0.1667, 0.3333, 0.4391], ["C", 0.3333, 0.6667, 0.4391], ["C", 0.3333, 0.1667, 0.4391], ["C", 0.5, 0.5, 0.4391], ["C", 0.6667, 0.8333, 0.4391], ["C", 0.5, 1.0, 0.4391], ["C", 0.6667, 0.3333, 0.4391], ["C", 0.8333, 0.6667, 0.4391], ["C", 0.8333, 0.1667, 0.4391], ["Si", 1.0, 0.5, 0.3959], ["Si", 0.1667, 0.8333, 0.3959], ["Si", 0.0, 0.0, 0.3959], ["Si", 0.1667, 0.3333, 0.3959], ["Si", 0.3333, 0.6667, 0.3959], ["Si", 0.3333, 0.1667, 0.3959], ["Si", 0.5, 0.5, 0.3959], ["Si", 0.6667, 0.8333, 0.3959], ["Si", 0.5, 1.0, 0.3959], ["Si", 0.6667, 0.3333, 0.3959], ["Si", 0.8333, 0.6667, 0.3959], ["Si", 0.8333, 0.1667, 0.3959], ["C", 0.1667, 0.6667, 0.3815], ["C", 0.3333, 0.0, 0.3815], ["C", 0.1667, 0.1667, 0.3815], ["C", 0.3333, 0.5, 0.3815], ["C", 0.5, 0.8333, 0.3815], ["C", 0.5, 0.3333, 0.3815], ["C", 0.6667, 0.6667, 0.3815], ["C", 0.8333, 0.0, 0.3815], ["C", 0.6667, 0.1667, 0.3815], ["C", 0.8333, 0.5, 0.3815], ["C", 0.0, 0.8333, 0.3815], ["C", 0.0, 0.3333, 0.3815], ["H", 0.1667, 0.6667, 0.357], ["H", 0.3333, 0.0, 0.357], ["H", 0.1667, 0.1667, 0.357], ["H", 0.3333, 0.5, 0.357], ["H", 0.5, 0.8333, 0.357], ["H", 0.5, 0.3333, 0.357], ["H", 0.6667, 0.6667, 0.357], ["H", 0.8333, 0.0, 0.357], ["H", 0.6667, 0.1667, 0.357], ["H", 0.8333, 0.5, 0.357], ["H", 0.0, 0.8333, 0.357], ["H", 0.0, 0.3333, 0.357], ["Si", 0.9994, 0.4991, 0.9977], ["Si", 0.1686, 0.8379, 0.9995], ["Si", 0.0006, 0.9981, 0.0022], ["Si", 0.1625, 0.328, 0.9982], ["Si", 0.3347, 0.6631, 0.9982], ["Si", 0.3362, 0.1694, 0.999], ["Si", 0.5021, 0.5016, 0.0005], ["Si", 0.668, 0.8335, 0.9989], ["Si", 0.4966, 0.9977, 0.0011], ["Si", 0.6681, 0.3347, 0.0007], ["Si", 0.8377, 0.6695, 0.0], ["Si", 0.8357, 0.1655, 0.0018], ["C", 0.1682, 0.6679, 0.0119], ["C", 0.3342, 0.002, 0.0146], ["C", 0.1684, 0.1668, 0.014], ["C", 0.3309, 0.4955, 0.0135], ["C", 0.5004, 0.832, 0.0135], ["C", 0.5009, 0.3344, 0.0143], ["C", 0.6692, 0.6687, 0.0139], ["C", 0.8331, 0.9982, 0.0151], ["C", 0.667, 0.1653, 0.0138], ["C", 0.8356, 0.5012, 0.0142], ["C", 0.002, 0.8331, 0.0151], ["C", 0.0008, 0.334, 0.0138], ["Si", 0.1668, 0.6669, 0.0563], ["Si", 0.3332, 0.0002, 0.0576], ["Si", 0.1676, 0.1674, 0.0573], ["Si", 0.3321, 0.4984, 0.057], ["Si", 0.4999, 0.8327, 0.0571], ["Si", 0.4997, 0.3335, 0.0574], ["Si", 0.6672, 0.6673, 0.0573], ["Si", 0.8328, 0.9991, 0.0579], ["Si", 0.6667, 0.1664, 0.0575], ["Si", 0.834, 0.5005, 0.0572], ["Si", 0.0004, 0.8329, 0.0578], ["Si", 0.0006, 0.3339, 0.0572], ["C", 0.1667, 0.5, 0.0718], ["C", 0.3333, 0.8333, 0.0718], ["C", 0.1667, 1.0, 0.0718], ["C", 0.3333, 0.3333, 0.0718], ["C", 0.5, 0.6667, 0.0718], ["C", 0.5, 0.1667, 0.0718], ["C", 0.6667, 0.5, 0.0718], ["C", 0.8333, 0.8333, 0.0718], ["C", 0.6667, 1.0, 0.0718], ["C", 0.8333, 0.3333, 0.0718], ["C", 0.0, 0.6667, 0.0718], ["C", 0.0, 0.1667, 0.0718], ["Si", 0.1667, 0.5, 0.115], ["Si", 0.3333, 0.8333, 0.115], ["Si", 0.1667, 1.0, 0.115], ["Si", 0.3333, 0.3333, 0.115], ["Si", 0.5, 0.6667, 0.115], ["Si", 0.5, 0.1667, 0.115], ["Si", 0.6667, 0.5, 0.115], ["Si", 0.8333, 0.8333, 0.115], ["Si", 0.6667, 1.0, 0.115], ["Si", 0.8333, 0.3333, 0.115], ["Si", 0.0, 0.6667, 0.115], ["Si", 0.0, 0.1667, 0.115], ["C", 0.1667, 0.6667, 0.1294], ["C", 0.3333, 0.0, 0.1294], ["C", 0.1667, 0.1667, 0.1294], ["C", 0.3333, 0.5, 0.1294], ["C", 0.5, 0.8333, 0.1294], ["C", 0.5, 0.3333, 0.1294], ["C", 0.6667, 0.6667, 0.1294], ["C", 0.8333, 0.0, 0.1294], ["C", 0.6667, 0.1667, 0.1294], ["C", 0.8333, 0.5, 0.1294], ["C", 0.0, 0.8333, 0.1294], ["C", 0.0, 0.3333, 0.1294], ["Si", 0.1667, 0.6667, 0.1725], ["Si", 0.3333, 0.0, 0.1725], ["Si", 0.1667, 0.1667, 0.1725], ["Si", 0.3333, 0.5, 0.1725], ["Si", 0.5, 0.8333, 0.1725], ["Si", 0.5, 0.3333, 0.1725], ["Si", 0.6667, 0.6667, 0.1725], ["Si", 0.8333, 0.0, 0.1725], ["Si", 0.6667, 0.1667, 0.1725], ["Si", 0.8333, 0.5, 0.1725], ["Si", 0.0, 0.8333, 0.1725], ["Si", 0.0, 0.3333, 0.1725], ["C", 1.0, 0.5, 0.1868], ["C", 0.1667, 0.8333, 0.1868], ["C", 0.0, 0.0, 0.1868], ["C", 0.1667, 0.3333, 0.1868], ["C", 0.3333, 0.6667, 0.1868], ["C", 0.3333, 0.1667, 0.1868], ["C", 0.5, 0.5, 0.1868], ["C", 0.6667, 0.8333, 0.1868], ["C", 0.5, 1.0, 0.1868], ["C", 0.6667, 0.3333, 0.1868], ["C", 0.8333, 0.6667, 0.1868], ["C", 0.8333, 0.1667, 0.1868], ["Si", 1.0, 0.5, 0.23], ["Si", 0.1667, 0.8333, 0.23], ["Si", 0.0, 0.0, 0.23], ["Si", 0.1667, 0.3333, 0.23], ["Si", 0.3333, 0.6667, 0.23], ["Si", 0.3333, 0.1667, 0.23], ["Si", 0.5, 0.5, 0.23], ["Si", 0.6667, 0.8333, 0.23], ["Si", 0.5, 1.0, 0.23], ["Si", 0.6667, 0.3333, 0.23], ["Si", 0.8333, 0.6667, 0.23], ["Si", 0.8333, 0.1667, 0.23], ["C", 0.1667, 0.6667, 0.2444], ["C", 0.3333, 0.0, 0.2444], ["C", 0.1667, 0.1667, 0.2444], ["C", 0.3333, 0.5, 0.2444], ["C", 0.5, 0.8333, 0.2444], ["C", 0.5, 0.3333, 0.2444], ["C", 0.6667, 0.6667, 0.2444], ["C", 0.8333, 0.0, 0.2444], ["C", 0.6667, 0.1667, 0.2444], ["C", 0.8333, 0.5, 0.2444], ["C", 0.0, 0.8333, 0.2444], ["C", 0.0, 0.3333, 0.2444], ["H", 0.1667, 0.6667, 0.2689], ["H", 0.3333, 0.0, 0.2689], ["H", 0.1667, 0.1667, 0.2689], ["H", 0.3333, 0.5, 0.2689], ["H", 0.5, 0.8333, 0.2689], ["H", 0.5, 0.3333, 0.2689], ["H", 0.6667, 0.6667, 0.2689], ["H", 0.8333, 0.0, 0.2689], ["H", 0.6667, 0.1667, 0.2689], ["H", 0.8333, 0.5, 0.2689], ["H", 0.0, 0.8333, 0.2689], ["H", 0.0, 0.3333, 0.2689], ["O", 0.0282, 0.8932, 0.9136], ["O", 0.4737, 0.0154, 0.8638], ["O", 0.3438, 0.1621, 0.9615], ["Hf", 0.7319, 0.1275, 0.7727], ["O", 0.1696, 0.621, 0.8467], ["O", 0.3576, 0.5011, 0.9139], ["Be", 0.0612, 0.0477, 0.9022], ["Hf", 0.6787, 0.1707, 0.8611], ["O", 0.5334, 0.9957, 0.6658], ["Be", 0.4514, 0.5886, 0.8315], ["Be", 0.9857, 0.815, 0.7837], ["O", 0.679, 0.0593, 0.7266], ["Be", 0.9571, 0.4751, 0.928], ["O", 0.7698, 0.3351, 0.765], ["O", 0.2973, 0.1302, 0.722], ["O", 0.0127, 0.8206, 0.7143], ["Be", 0.9879, 0.1324, 0.951], ["O", 0.7445, 0.3838, 0.8552], ["O", 0.9479, 0.1985, 0.7607], ["O", 0.9947, 0.9941, 0.9646], ["Be", 0.3758, 0.2107, 0.9218], ["O", 0.0381, 0.4445, 0.9004], ["O", 0.3343, 0.0786, 0.7816], ["Be", 0.0839, 0.2273, 0.7787], ["O", 0.0215, 0.5344, 0.6644], ["O", 0.6177, 0.3019, 0.7178], ["O", 0.8497, 0.5072, 0.9105], ["O", 0.0546, 0.0336, 0.8639], ["O", 0.8038, 0.083, 0.858], ["Be", 0.9802, 0.4922, 0.7009], ["O", 0.1715, 0.8714, 0.9621], ["Hf", 0.7214, 0.4001, 0.8043], ["O", 0.2342, 0.1902, 0.9034], ["O", 0.5121, 0.37, 0.9093], ["O", 0.9463, 0.483, 0.8155], ["Be", 0.7408, 0.4272, 0.7389], ["Hf", 0.1496, 0.3392, 0.9094], ["Hf", 0.711, 0.1945, 0.6913], ["O", 0.8776, 0.5519, 0.7182], ["O", 0.8155, 0.678, 0.6636], ["O", 0.619, 0.7907, 0.6643], ["Be", 0.3327, 0.0114, 0.949], ["O", 0.1865, 0.3276, 0.8645], ["Be", 0.7507, 0.6758, 0.7447], ["Be", 0.4603, 0.4709, 0.8936], ["O", 0.4315, 0.4297, 0.7298], ["O", 0.6694, 0.8453, 0.9608], ["O", 0.2361, 0.2509, 0.7707], ["Be", 0.2828, 0.6752, 0.7293], ["O", 0.2935, 0.1483, 0.8404], ["Be", 0.0067, 0.1695, 0.6744], ["O", 0.1425, 0.3101, 0.6626], ["Be", 0.3675, 0.1867, 0.8092], ["O", 0.6687, 0.341, 0.9637], ["Be", 0.3491, 0.0188, 0.8827], ["Be", 0.6004, 0.8097, 0.8067], ["O", 0.7378, 0.9608, 0.7997], ["Be", 0.1866, 0.3487, 0.8301], ["Hf", 0.1266, 0.0099, 0.6942], ["Be", 0.0317, 0.6953, 0.7306], ["Hf", 0.4622, 0.3228, 0.6973], ["O", 0.32, 0.1661, 0.6644], ["Be", 0.4782, 0.8177, 0.6796], ["O", 0.5706, 0.6569, 0.7953], ["Be", 0.0216, 0.8678, 0.9482], ["O", 0.6505, 0.3095, 0.6626], ["Hf", 0.7296, 0.642, 0.8644], ["O", 0.4349, 0.7949, 0.716], ["Be", 0.2836, 0.1453, 0.7566], ["Be", 0.6588, 0.6696, 0.6788], ["Be", 0.973, 0.2233, 0.7255], ["Hf", 0.1354, 0.6249, 0.7933], ["Be", 0.6791, 0.7907, 0.9277], ["O", 0.8415, 0.1482, 0.9637], ["O", 0.0532, 0.2186, 0.8138], ["O", 0.0007, 0.0153, 0.6602], ["Hf", 0.9612, 0.5187, 0.865], ["O", 0.3471, 0.6474, 0.9617], ["O", 0.5096, 0.9644, 0.7683], ["O", 0.851, 0.684, 0.9624], ["O", 0.6684, 0.1843, 0.8133], ["Hf", 0.3415, 0.8129, 0.8463], ["O", 0.7586, 0.6003, 0.8207], ["Be", 0.4036, 0.5572, 0.9468], ["O", 0.2066, 0.899, 0.8667], ["O", 0.2905, 0.8348, 0.8053], ["Hf", 0.6902, 0.4974, 0.9359], ["O", 0.5218, 0.4994, 0.6656], ["O", 0.6788, 0.5213, 0.7637], ["O", 0.0515, 0.7213, 0.7687], ["O", 0.0304, 0.1351, 0.7086], ["O", 0.1351, 0.2977, 0.9603], ["O", 0.3757, 0.0603, 0.9152], ["O", 0.1421, 0.6514, 0.7123], ["O", 0.7171, 0.6807, 0.712], ["Hf", 0.664, 0.0437, 0.9372], ["Hf", 0.4323, 0.4503, 0.7747], ["Be", 0.1527, 0.9895, 0.841], ["O", 0.9946, 0.4897, 0.961], ["Be", 0.8593, 0.6832, 0.6989], ["O", 0.8384, 0.7818, 0.7711], ["O", 0.8456, 0.1597, 0.6622], ["O", 0.4983, 0.3383, 0.8018], ["O", 0.7711, 0.837, 0.8555], ["O", 0.5106, 0.5136, 0.9628], ["Be", 0.2152, 0.1929, 0.8663], ["Be", 0.7421, 0.9389, 0.876], ["Be", 0.3807, 0.9658, 0.7827], ["O", 0.0397, 0.9213, 0.8122], ["O", 0.6609, 0.8994, 0.9063], ["O", 0.4881, 0.7612, 0.8343], ["O", 0.9793, 0.1286, 0.9155], ["O", 0.3135, 0.4724, 0.8131], ["O", 0.703, 0.1842, 0.9063], ["O", 0.6871, 0.6671, 0.9108], ["Be", 0.0584, 0.8352, 0.8848], ["O", 0.9154, 0.3231, 0.7098], ["O", 0.1646, 0.8371, 0.6642], ["Hf", 0.9169, 0.0127, 0.8269], ["O", 0.3245, 0.702, 0.663], ["Be", 0.7205, 0.6555, 0.7912], ["Be", 0.1712, 0.692, 0.6761], ["Be", 0.5297, 0.9249, 0.7354], ["O", 0.5112, 0.5376, 0.8602], ["O", 0.9479, 0.6957, 0.8679], ["O", 0.2451, 0.5986, 0.7613], ["O", 0.4849, 0.9981, 0.9627]]}, "definitions": "The barrier for holes is the channel's valence edge less the insulator's, and that for electrons is the insulator's conduction edge less the channel's. By our own rule, the glass's valence edge passes over one filled level for every 20 anions, which in oxides usually puts it 0.2 to 0.7 eV under the highest, and with nitrogen can put it further. Its conduction edge passes over up to as many empty levels that are spread over fewer than ten atoms.", "run_times": ["r²SCAN and HSE06 on the channel's crystal (8 atoms): 8 s on 16 vCPUs (Intel Xeon).", "melt, quench and vibrations of the glass with PET-MAD, 6 runs (124 atoms): 1,548 to 3,564 s each on 4 vCPUs (AMD EPYC, Intel Xeon).", "r²SCAN relaxation of the glass in the DFT code, 6 runs (124 atoms): 141 to 421 s each on 16 vCPUs (AMD EPYC, Intel Xeon).", "levels of the glass in the DFT code, once with HSE06 and twice with dielectric-dependent PBE0, 6 runs (124 atoms): 295 to 444 s each on 16 vCPUs (AMD EPYC).", "melt and quench of the insulator on the channel with PET-MAD, 10 runs (295 atoms): 850 to 1,586 s each on 16 vCPUs (AMD EPYC, Intel Xeon).", "r²SCAN relaxation of the stack in the DFT code, 10 runs (391 atoms): 220 to 431 s each on 16 vCPUs (AMD EPYC, Intel Xeon)."]}